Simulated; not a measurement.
{"formula": "InAl7N8", "space_group": "Cm", "property": "a dopant's or impurity's charge states, levels and formation energy", "of": {"defect": "Sb on Al's site", "site": ["Al", "2a", 0.0872, 0, 0.6678]}, "series": ["Guests on Al's site in InAl7N8 (Cm)", "Sb on Al's site in different crystals"], "results": {"r²SCAN": {"method": {"name": "r²SCAN supercell at one k-point, searched from several starting structures in PBEsol, corrected for its size, and set against HSE06's band edges, with the energies of the states that are stable or nearly so from a larger supercell of 128 atoms", "program": "VASP 6.6.1 for the supercells and the alignment of the band edges, and our DFT code for the host's permittivities, gap in HSE06 and competing phases, with our own scripts for the search, the relaxations and the size correction", "known_error": "As it's run here, against 16 measured levels of s and p elements on a site (12 in Si or Ge), this method was 0.09 eV off on average, or 7% of the gap (34% at worst), where guessing mid-gap is 31% off. That passed our mark. It gave no value for 2 more. The tests of the method as it's run here weren't blind: the calculation, and our rules for which values count, were refined after results on those cases had been seen, though nothing was fitted to them. Formation energies were checked only for 8 interstitial 3d metals in Si, and were 0.43 eV (16%) from measured ones on average, and mostly too low.", "formation_energies": "They are VASP's, all lowered by 0.07 eV, which is our DFT code's difference from it on single points at a charge of +2, each with its own elements. That is because VASP's PAW files here are lighter."}, "values": {"host_band_gap_in_HSE06_eV": 4.53, "stable_charges": [2, 1, 0, -1], "transition_levels": [{"charges": "+2/+1", "above_valence_band_eV": 2.67, "below_conduction_band_eV": 1.86}, {"charges": "+1/0", "above_valence_band_eV": 2.96, "below_conduction_band_eV": 1.57}, {"charges": "0/-1", "above_valence_band_eV": 4.45, "below_conduction_band_eV": 0.08}], "formation_energy_with_fermi_level_at_valence_band_top_eV": {"+2": -1.56, "+1": 1.11, "0": 4.07, "-1": 8.52, "-2": 13.19, "-3": 18.36}, "formation_energy_with_fermi_level_in_mid_gap_eV": 2.97, "growth_for_these_energies": {"chemical_potentials_from_elements_at_0_K_eV": {"Sb": -0.5, "Al": -3.06}, "in_equilibrium_with": ["the phases into which the crystal would decompose, in its place", "elemental In", "solid InN from the Materials Project", "solid InSb from the Materials Project", "solid AlN from the Materials Project"]}, "unpaired_electrons": {"+2": 0, "+1": 1, "0": 0, "-1": 1}, "capture_of_a_carrier": {"charge_before": 1, "captures": "hole", "zero_phonon_line_eV": 2.67, "relaxation_energy_eV": 1.01, "mean_phonon_energy_meV": 70, "huang_rhys_factor": 14.3, "classical_barrier_to_nonradiative_capture_eV": 0.69, "emission_peak_if_radiative_eV": 1.66, "emission_width_at_300_K_eV": 0.67}}, "bader_charges": {"method": "Bader's partition of r²SCAN's density in our DFT code, on VASP's structures and spins, in units of e. They are usually much smaller than formal charges.", "by_the_cell's_charge": {"+2": {"guest": 2.38, "atom_that_it_replaces": 2.49, "nearest_neighbours": [{"element": "N", "count": 4, "mean_charge": -2.05, "in_the_perfect_crystal": -2.44}]}, "+1": {"guest": 1.86, "atom_that_it_replaces": 2.49, "nearest_neighbours": [{"element": "N", "count": 4, "mean_charge": -2.1, "in_the_perfect_crystal": -2.44}]}, "0": {"guest": 1.48, "atom_that_it_replaces": 2.49, "nearest_neighbours": [{"element": "N", "count": 3, "mean_charge": -2.14, "in_the_perfect_crystal": -2.42}]}, "−1": {"guest": 0.87, "atom_that_it_replaces": 2.49, "nearest_neighbours": [{"element": "N", "count": 4, "mean_charge": -2.23, "in_the_perfect_crystal": -2.44}]}}}, "second_code": {"method": "Our DFT code repeated the stable states in r²SCAN as single points on VASP's structures and spins, with its own PAW files and its own energies of the elements. It then searched each for a lower electronic state, with the spin free and the atoms held. The structures, the band edges, any change in a larger supercell and any hydrogen-like estimate are taken from the first calculation, so those aren't checked.", "levels_above_valence_band": {"(+2/+1)": {"VASP_eV": 2.67, "dft_eV": 2.73, "difference_as_percent_of_the_gap": 1.3}, "(+1/0)": {"VASP_eV": 2.96, "dft_eV": 2.96, "difference_as_percent_of_the_gap": 0.1}, "(0/−1)": {"VASP_eV": 4.45, "dft_eV": 4.46, "difference_as_percent_of_the_gap": 0.2}}, "formation_energy_from_the_elements_in_mid_gap": {"VASP_eV": 5.59, "dft_eV": 5.53, "difference_as_percent": -1.2}, "search_by_charge": {"+2": "It found no state more than 0.05 eV lower.", "+1": "It found no state more than 0.05 eV lower.", "0": "It found no state more than 0.05 eV lower.", "−1": "It found no state more than 0.05 eV lower."}}, "g0w0": {"method": "Our DFT code ran G₀W₀ from r²SCAN, without spin–orbit coupling, on the host's own cell, with a k-mesh of 3×3×3, and on the defect's closed shells, with the supercell's 64 sites and one k-point. A closed shell's quasiparticle gives the level with the atoms held, and our own code corrects that for the cell's size, taking its charge as a point. VASP's energy of the relaxation that follows is added where an electron leaves, and subtracted where one arrives. A level that takes several electrons at once is the mean of its steps. These levels weren't converged in the cell's size or checked against measurements, and a d or f level can depend strongly on the functional from which G₀W₀ starts.", "host's_gap_eV": 5.17, "levels": {"(+2/+1)": {"r²SCAN's_level_as_percent_of_HSE06's_gap": 59, "G₀W₀'s_level_above_its_valence_band_eV": 2.94, "as_percent_of_its_gap": 57, "steps": [{"from_charge": 2, "to_charge": 1, "G₀W₀'s_level_with_the_atoms_held_eV": 3.9, "r²SCAN's_relaxation_energy_eV": 0.96, "change_in_a_larger_supercell_eV": -0.01}]}, "(+1/0)": {"r²SCAN's_level_as_percent_of_HSE06's_gap": 65, "G₀W₀'s_level_above_its_valence_band_eV": 3.02, "as_percent_of_its_gap": 59, "steps": [{"from_charge": 0, "to_charge": 1, "G₀W₀'s_level_with_the_atoms_held_eV": 1.76, "r²SCAN's_relaxation_energy_eV": 1.13, "change_in_a_larger_supercell_eV": 0.13}]}, "(0/−1)": {"r²SCAN's_level_as_percent_of_HSE06's_gap": 98, "G₀W₀'s_level_above_its_valence_band_eV": 4.75, "as_percent_of_its_gap": 92, "steps": [{"from_charge": 0, "to_charge": -1, "G₀W₀'s_level_with_the_atoms_held_eV": 5.6, "r²SCAN's_relaxation_energy_eV": 0.83, "change_in_a_larger_supercell_eV": -0.02}]}}}}, "HSE06": {"method": {"name": "HSE06 supercell at one k-point, with the atoms relaxed from where r²SCAN left them after a search in PBEsol, and corrected for its size, with r²SCAN's changes of energy in a larger supercell of 128 atoms", "program": "Our DFT code, after the semilocal runs in VASP 6.6.1, with our own scripts for the search, the relaxations and the size correction", "known_error": "As it's run here, against 18 measured levels of s and p elements on a site (13 in Si or Ge), this method was 0.08 eV off on average, or 9% of the gap (36% at worst), and mostly too high, where guessing mid-gap is 32% off. That passed our mark. The tests of the method as it's run here weren't blind: the calculation, and our rules for which values count, were refined after results on those cases had been seen, though nothing was fitted to them."}, "values": {"host_band_gap_eV": 4.54, "stable_charges": [2, 1, 0, -1], "transition_levels": [{"charges": "+2/+1", "above_valence_band_eV": 2.76, "below_conduction_band_eV": 1.78}, {"charges": "+1/0", "above_valence_band_eV": 2.83, "below_conduction_band_eV": 1.71}, {"charges": "0/-1", "above_valence_band_eV": 4.43, "below_conduction_band_eV": 0.11}], "capture_of_a_carrier": {"charge_before": 1, "captures": "hole", "zero_phonon_line_eV": 2.76, "relaxation_energy_eV": 1.08, "mean_phonon_energy_meV": 71, "huang_rhys_factor": 15.2, "classical_barrier_to_nonradiative_capture_eV": 0.65, "emission_peak_if_radiative_eV": 1.67, "emission_width_at_300_K_eV": 0.7}}}, "DD-RSH-CAM": {"method": {"name": "DD-RSH-CAM supercell at one k-point, with the atoms relaxed from where r²SCAN left them after a search in PBEsol, and corrected for its size, with r²SCAN's changes of energy in a larger supercell of 128 atoms", "program": "Our DFT code, after the semilocal runs in VASP 6.6.1, with our own scripts for the search, the relaxations and the size correction", "known_error": "As it's run here, against 16 measured levels of s and p elements on a site (13 in Si or Ge), this method was 0.10 eV off on average, or 10% of the gap (42% at worst), and mostly too high, where guessing mid-gap is 31% off. That passed our mark. It gave no value for 2 more. The tests of the method as it's run here weren't blind: the calculation, and our rules for which values count, were refined after results on those cases had been seen, though nothing was fitted to them."}, "values": {"host_band_gap_eV": 5.22, "stable_charges": [2, 1, 0, -1, -2], "transition_levels": [{"charges": "+2/+1", "above_valence_band_eV": 3.33, "below_conduction_band_eV": 1.88}, {"charges": "+1/0", "above_valence_band_eV": 3.42, "below_conduction_band_eV": 1.8}, {"charges": "0/-1", "above_valence_band_eV": 4.96, "below_conduction_band_eV": 0.26}, {"charges": "-1/-2", "above_valence_band_eV": 5.11, "below_conduction_band_eV": 0.1}], "capture_of_a_carrier": {"charge_before": 1, "captures": "hole", "zero_phonon_line_eV": 3.33, "relaxation_energy_eV": 1.13, "mean_phonon_energy_meV": 72, "huang_rhys_factor": 15.7, "classical_barrier_to_nonradiative_capture_eV": 1.08, "emission_peak_if_radiative_eV": 2.21, "emission_width_at_300_K_eV": 0.71}}}}, "agreement": "The functionals r²SCAN, HSE06 and DD-RSH-CAM agree that this defect can turn positive (a donor level) or negative (an acceptor level), but not on its charges: in r²SCAN and HSE06 it is stable at a charge of +2, +1, 0 and −1; in DD-RSH-CAM at +2, +1, 0, −1 and −2. A level counts here however deep it is, and needn't dope the crystal. Of the levels that can be compared, (+2/+1) differs most: r²SCAN, HSE06 and DD-RSH-CAM put it 59%, 61% and 64% of the way up their gaps, and differ by 5% of the gap. These results aren't independent: the hybrids start from r²SCAN's structures and spins, or from each other's, and try no other charge, and r²SCAN takes HSE06's band edges.", "formation_energy_from_the_elements_in_mid_gap": {"about": "The guest comes from its element at 0 K, and any atom that it replaces returns to its own, so no compound limits their chemical potentials. The Fermi level is in the middle of HSE06's gap, and each method has its own lowest charge there. The elements have r²SCAN's structures and magnetic orders in each method, but for weak moments and moves worth under 0.05 eV, and any change that r²SCAN found in a larger supercell is added in each. Unless it's noted otherwise, the r²SCAN and rev-vdW-DF2 values are VASP's, shifted by our DFT code's difference from it on single points in r²SCAN. The HSE06 value comes from the same code and supercells as its levels, with no dispersion forces. The rev-vdW-DF2 value comes from single points in VASP on r²SCAN's structures and spins, at each charge within 0.5 eV of the lowest in r²SCAN. HSE06's and rev-vdW-DF2's formation energies haven't been checked against measurements.", "r²SCAN": {"program": "VASP, shifted towards our DFT code", "charge": 2, "energy_eV": 5.53}, "HSE06": {"program": "our DFT code", "charge": 2, "energy_eV": 5.55, "by_charge_with_fermi_level_at_valence_band_top_eV": {"+2": 1.01, "+1": 3.77, "0": 6.6, "−1": 11.03}}, "rev-vdW-DF2": {"program": "VASP, shifted towards our DFT code", "charge": 2, "energy_eV": 5.64}, "agreement": {"on_the_sign": "they agree", "spread_eV": 0.11, "spread_as_percent_of_the_mean_size": 2}}, "explaining_quantities": {"about": "These are for the first supercell, and the charges that came out stable, except those whose energy is only an estimate. Each functional relaxes from the last one's structure, and stops once it's predicted to gain under 8 meV more (16 in r²SCAN, after its first step), so distances may be a few hundredths of an Å off its own minimum, or still the last one's. One k-point can split bonds that should be equal, by as much as 6% for a soft centre in a narrow gap, and so a splitting of that size doesn't show a real distortion. A guest's move off its site may be false too. Orbitals are Kohn–Sham ones at the supercell's one k-point, which misses the band edges, and count from that functional's own valence-band top with no correction for the cell's charge, so they aren't transition levels. The nearest atoms needn't all be bonded.", "host_band_edges_on_r²SCAN's_structure_with_the_mean_potentials_aligned": {"r²SCAN": {"valence_band_top_eV": 0.0, "conduction_band_bottom_eV": 3.81}, "HSE06": {"valence_band_top_eV": -0.63, "conduction_band_bottom_eV": 3.9}}, "host_static_permittivity_in_r²SCAN_principal_values": [8.3, 8.3, 9.5], "r²SCAN": {"moments_and_shares": "within VASP's atomic spheres", "nearest_atoms_of_the_replaced_atom_Å": {"N": [1.89, 1.92, 1.92, 1.92]}, "by_charge": {"+2": {"nearest_atoms_Å": {"N": [1.98, 2.0, 2.0, 2.01]}, "guest_off_its_site_Å": 0.02, "largest_move_of_a_host_atom_Å": 0.11, "the_cell's_moment_μB": 0, "highest_filled_orbital": {"eV": -0.21, "percent_on_the_guest": 0}, "lowest_empty_orbital": {"eV": 3.25, "percent_on_the_guest": 26}}, "+1": {"no_atom_moved_in_this_functional": true, "nearest_atoms_Å": {"N": [2.06, 2.12, 2.12, 2.14]}, "guest_off_its_site_Å": 0.11, "largest_move_of_a_host_atom_Å": 0.27, "the_cell's_moment_μB": 1, "moment_on_the_guest_μB": 0.15, "highest_filled_orbital": {"eV": 2.12, "percent_on_the_guest": 27}, "lowest_empty_orbital": {"eV": 3.09, "percent_on_the_guest": 26}}, "0": {"nearest_atoms_Å": {"N": [2.09, 2.12, 2.12, 2.64]}, "guest_off_its_site_Å": 0.13, "largest_move_of_a_host_atom_Å": 0.76, "the_cell's_moment_μB": 0, "highest_filled_orbital": {"eV": 1.65, "percent_on_the_guest": 24}, "lowest_empty_orbital": {"eV": 4.25, "percent_on_the_guest": 27}}, "-1": {"nearest_atoms_Å": {"N": [2.15, 2.16, 2.49, 2.58]}, "guest_off_its_site_Å": 0.33, "largest_move_of_a_host_atom_Å": 0.75, "the_cell's_moment_μB": 1, "moment_on_the_guest_μB": 0.23, "highest_filled_orbital": {"eV": 2.91, "percent_on_the_guest": 40}, "lowest_empty_orbital": {"eV": 3.97, "percent_on_the_guest": 38}}}}, "HSE06": {"moments_and_shares": "Hirshfeld's and Voronoi's, in our DFT code", "nearest_atoms_of_the_replaced_atom_Å": {"N": [1.89, 1.92, 1.92, 1.92]}, "by_charge": {"+2": {"nearest_atoms_Å": {"N": [1.97, 1.99, 1.99, 2.0]}, "guest_off_its_site_Å": 0.01, "largest_move_of_a_host_atom_Å": 0.11, "the_cell's_moment_μB": 0, "highest_filled_orbital": {"eV": -0.24, "percent_on_the_guest": 0}, "lowest_empty_orbital": {"eV": 4.25, "percent_on_the_guest": 22}}, "+1": {"nearest_atoms_Å": {"N": [2.03, 2.1, 2.1, 2.13]}, "guest_off_its_site_Å": 0.13, "largest_move_of_a_host_atom_Å": 0.26, "the_cell's_moment_μB": 1, "moment_on_the_guest_μB": 0.23, "highest_filled_orbital": {"eV": 2.42, "percent_on_the_guest": 26}, "lowest_empty_orbital": {"eV": 4.03, "percent_on_the_guest": 23}}, "0": {"nearest_atoms_Å": {"N": [2.07, 2.08, 2.08, 2.69]}, "guest_off_its_site_Å": 0.13, "largest_move_of_a_host_atom_Å": 0.8, "the_cell's_moment_μB": 0, "highest_filled_orbital": {"eV": 1.7, "percent_on_the_guest": 23}, "lowest_empty_orbital": {"eV": 5.04, "percent_on_the_guest": 21}}, "-1": {"nearest_atoms_Å": {"N": [2.13, 2.13, 2.48, 2.6]}, "guest_off_its_site_Å": 0.31, "largest_move_of_a_host_atom_Å": 0.76, "the_cell's_moment_μB": 1, "moment_on_the_guest_μB": 0.37, "highest_filled_orbital": {"eV": 3.2, "percent_on_the_guest": 35}, "lowest_empty_orbital": {"eV": 4.73, "percent_on_the_guest": 31}}}}, "DD-RSH-CAM": {"moments_and_shares": "Hirshfeld's and Voronoi's, in our DFT code", "nearest_atoms_of_the_replaced_atom_Å": {"N": [1.89, 1.92, 1.92, 1.92]}, "by_charge": {"+2": {"nearest_atoms_Å": {"N": [1.97, 1.99, 1.99, 1.99]}, "guest_off_its_site_Å": 0.01, "largest_move_of_a_host_atom_Å": 0.11, "the_cell's_moment_μB": 0, "highest_filled_orbital": {"eV": -0.25, "percent_on_the_guest": 0}, "lowest_empty_orbital": {"eV": 5.19, "percent_on_the_guest": 20}}, "+1": {"nearest_atoms_Å": {"N": [2.03, 2.1, 2.1, 2.13]}, "guest_off_its_site_Å": 0.13, "largest_move_of_a_host_atom_Å": 0.25, "the_cell's_moment_μB": 1, "moment_on_the_guest_μB": 0.21, "highest_filled_orbital": {"eV": 2.54, "percent_on_the_guest": 27}, "lowest_empty_orbital": {"eV": 5.02, "percent_on_the_guest": 22}}, "0": {"nearest_atoms_Å": {"N": [2.06, 2.07, 2.07, 2.72]}, "guest_off_its_site_Å": 0.13, "largest_move_of_a_host_atom_Å": 0.81, "the_cell's_moment_μB": 0, "highest_filled_orbital": {"eV": 1.79, "percent_on_the_guest": 25}, "lowest_empty_orbital": {"eV": 5.87, "percent_on_the_guest": 18}}, "-1": {"nearest_atoms_Å": {"N": [2.12, 2.12, 2.49, 2.63]}, "guest_off_its_site_Å": 0.31, "largest_move_of_a_host_atom_Å": 0.77, "the_cell's_moment_μB": 1, "moment_on_the_guest_μB": 0.36, "highest_filled_orbital": {"eV": 3.31, "percent_on_the_guest": 37}, "lowest_empty_orbital": {"eV": 5.61, "percent_on_the_guest": 30}}, "-2": {"nearest_atoms_Å": {"N": [2.25, 2.25, 2.32], "In": [2.86]}, "guest_off_its_site_Å": 0.36, "largest_move_of_a_host_atom_Å": 0.74, "the_cell's_moment_μB": 0, "highest_filled_orbital": {"eV": 3.11, "percent_on_the_guest": 31}, "lowest_empty_orbital": {"eV": 6.03, "percent_on_the_guest": 18}}}}}, "structure": {"host": {"relaxed_in": "r²SCAN", "relaxed_by": "our DFT code", "cell": {"a": 10.17, "b": 6.315, "c": 7.464, "beta": 132.77}, "sites": [["In", "2a", 0, 0, 0], ["Al", "2a", 0.0872, 0, 0.6678], ["Al", "2a", 0.5008, 0, 0.0076], ["Al", "2a", 0.5767, 0, 0.6676], ["Al", "4b", 0.2497, 0.2528, 0.5039], ["Al", "4b", 0.3373, 0.2498, 0.1753], ["N", "2a", 0.2086, 0, 0.0022], ["N", "2a", 0.277, 0, 0.6695], ["N", "2a", 0.6919, 0, 0.0059], ["N", "2a", 0.7506, 0, 0.6437], ["N", "4b", 0.0273, 0.2674, 0.1858], ["N", "4b", 0.439, 0.2528, 0.5054]], "starting_structure": "an ordered model of a disordered alloy, made by putting other elements into a structure from the Materials Project or the Crystallography Open Database and relaxing it with the learned potential PET-OMat"}, "defect_in_r²SCAN": {"supercell_vectors_Å": [[-5.07, 6.315, 5.478], [5.07, 6.315, -5.478], [-5.1, 6.315, -5.481]], "the_16_nearest_atoms_from_the_guest_by_charge_Å": {"+2": [["N", -0.5, 0.0, 1.91], ["N", -0.7, -1.62, -0.93], ["N", -0.7, 1.62, -0.93], ["N", 2.01, 0.0, 0.01], ["Al", 2.55, 1.65, -0.94], ["Al", 2.55, -1.65, -0.94], ["Al", -0.01, -1.59, -2.78], ["Al", -0.02, 1.59, -2.77], ["Al", 2.56, 0.0, 1.93], ["Al", -0.08, 3.23, 0.01], ["Al", -0.08, -3.23, 0.02], ["Al", -2.66, -1.59, -0.91], ["Al", -2.67, 1.58, -0.91], ["In", -2.66, 0.0, 1.85], ["Al", -0.01, 1.63, 2.83], ["Al", -0.01, -1.63, 2.83]], "+1": [["N", -0.54, 0.0, 1.99], ["N", -0.84, -1.74, -0.87], ["N", -0.84, 1.74, -0.87], ["N", 2.14, 0.0, 0.17], ["Al", -0.09, -1.61, -2.65], ["Al", -0.09, 1.61, -2.65], ["Al", 2.51, 1.64, -0.81], ["Al", 2.51, -1.64, -0.81], ["Al", -0.15, -3.23, 0.11], ["Al", -0.15, 3.23, 0.11], ["Al", 2.53, 0.0, 2.05], ["Al", -2.74, -1.6, -0.81], ["Al", -2.74, 1.6, -0.81], ["In", -2.68, 0.0, 1.93], ["Al", -0.07, 1.61, 2.91], ["Al", -0.07, -1.61, 2.91]], "0": [["N", -0.59, 0.0, 2.0], ["N", -0.91, -1.71, -0.85], ["N", -0.91, 1.71, -0.85], ["N", 2.63, 0.0, 0.2], ["Al", -0.1, -1.61, -2.6], ["Al", -0.1, 1.61, -2.6], ["Al", 2.57, 1.62, -0.78], ["Al", 2.57, -1.62, -0.78], ["Al", -0.17, -3.19, 0.12], ["Al", -0.17, 3.19, 0.12], ["Al", -2.8, 1.58, -0.79], ["Al", -2.8, -1.58, -0.79], ["Al", 2.61, 0.0, 2.06], ["Al", -0.08, 1.59, 2.92], ["Al", -0.08, -1.59, 2.92], ["In", -2.74, 0.0, 1.92]], "-1": [["N", -1.0, -1.78, -0.7], ["N", -1.01, 1.77, -0.7], ["N", -0.71, -0.01, 2.39], ["N", 2.55, -0.01, 0.37], ["Al", -0.15, 1.57, -2.4], ["Al", -0.15, -1.58, -2.4], ["Al", 2.49, 1.62, -0.61], ["Al", 2.49, -1.63, -0.61], ["Al", -0.24, 3.18, 0.31], ["Al", -0.24, -3.19, 0.31], ["Al", -2.87, 1.58, -0.61], ["Al", -2.87, -1.59, -0.61], ["Al", 2.49, 0.0, 2.24], ["N", 1.74, 1.7, -2.33], ["N", 1.74, -1.71, -2.33], ["N", -0.8, 0.0, -3.34]]}}}, "notes": {"on all the methods": ["Charges from +2 to −4 were calculated, in a supercell of 64 atoms whose images lie 9.8 Å apart. There, at one mean-value k-point, away from Γ, VASP relaxed 157 defect structures with PBEsol, and then, with r²SCAN, the best at each charge that the defect held. A relaxation stops, often at its first step in the second functional, once it is predicted to gain under 4 meV more in the first or 8 meV in the second (16 after its first step), and that gain is counted. One that runs out of steps may have up to 50 meV left. The size correction (after Kumagai and Oba) uses a static permittivity of 8.3 to 9.5 by axis. Of the structures in PBEsol, 28 began from random distortions on the reported site, at charges of +2, +1, 0, −1 and −2. Where PBEsol left other forms near the best there, the lowest few were relaxed in r²SCAN too. Last, 13 in PBEsol began from the best structure of a nearby charge. That stage found no clearly lower state that is counted. Since the first supercell's size can decide between close structures, three more of them, at charges of −1 and −2, were relaxed in r²SCAN in a larger one too. No clearly lower state came of that. Each of three sites of Al had its own search through the charges. The numbers here are for the site Al1, on which the defect costs least in r²SCAN, to within 0.05 eV, at a charge of 0. Of the five sites that Al has, only three were calculated.", "The levels on the other sites are only for information, and are from r²SCAN's energies in the first supercell, counted from HSE06's valence-band top. On Al5 it costs 0.02 eV less in mid-gap, and has (+2/+1) at 2.73 eV; (+1/0) at 2.93 eV; (0/−1) at 4.45 eV; (−1/−2) at 4.47 eV. On Al4 it costs 0.08 eV more in mid-gap, and has (+2/+1) at 2.77 eV; (+1/0) at 3.19 eV; (0/−1) at 4.36 eV.", "Only the nearest neighbours are listed, so longer bonds may be left out.", "An element's sites are numbered in the order in which the structure lists them.", "Every value leaves out spin–orbit coupling, which in r²SCAN hardly changes the host's gap.", "The host was relaxed with its symmetry kept. On a coarser k-mesh that both codes took, VASP's gap with the supercell's PAW files differs from our DFT code's in HSE06 by −0.011 eV (−0.2%), and in DD-RSH-CAM by −0.041 eV (−0.8%). The conduction-band bottom is set by our DFT code's gap, so depths below it from VASP's cells would change by as much against VASP's own.", "DD-RSH-CAM's share of exact exchange comes from the electronic permittivity in r²SCAN, and wasn't made self-consistent. Fitted to the screening in the random-phase approximation on r²SCAN's bands, its inverse range is 1.43 Å⁻¹.", "The search can still miss a lower structure. In 91 settled defects of a random sample, twelve further random starting structures at each charge that they held lowered the least energy at some Fermi level by over 0.1 eV in 11, in r²SCAN's first supercell. The median of those falls was 0.4 eV (17% of the gap), and the largest 1.9 eV. Counting unstable charges too, 27 of 424 states fell by over 0.1 eV. This record's values include no such further random structures.", "To scale any error here, 0.1 eV is 2.2% of this crystal's gap in HSE06. The tests and other runs of ours that the methods' notes cite mostly used earlier builds of the programs."], "on r²SCAN": ["Aligned by the mean electrostatic potential, HSE06's valence-band top lies 0.63 eV below r²SCAN's, and its conduction-band bottom 0.09 eV above r²SCAN's, whose gap is 3.81 eV with the supercell's settings. Unless it is said below, a deep level stays put while those edges move, so its depth changes by that edge's shift.", "With r²SCAN, VASP also relaxed the states that are stable or nearly so in a larger supercell, of 128 atoms whose images lie 12.0 Å apart, and corrected them likewise. That changed their energies by −0.01 eV at +2, −0.03 eV at +1, +0.10 eV at 0, +0.08 eV at −1 and +0.23 eV at −2. The results include those changes, while the structures and the relaxation that follows a capture are the first cell's. Any other charge takes the change of the nearest one that was repeated. Counting from the valence-band top, the first cell alone gave (+2/+1) at 2.68 eV; (+1/0) at 2.83 eV; (0/−1) at 4.47 eV. A still larger cell might move (+1/0) by up to as much again, either way.", "At a charge of +2, it has 4 N at 1.98 to 2.01 Å, where Al had 4 N at 1.89 to 1.92 Å. At a charge of +1, with one unpaired electron and 85% of the atoms' spin on three N and one Sb, it has 4 N at 2.06 to 2.14 Å, where Al had 4 N at 1.89 to 1.92 Å. At a charge of 0, it has 3 N at 2.09 to 2.12 Å, where Al had 4 N at 1.89 to 1.92 Å (of which 1 N is now 2.64 Å away), and one N atom has moved 0.8 Å away from the defect's site. At a charge of −1, with one unpaired electron and 74% of the atoms' spin on one Sb and one N, it has 4 N at 2.15 to 2.58 Å, where Al had 4 N at 1.89 to 1.92 Å, and lies 0.3 Å off the site, and one N atom has moved 0.7 Å away from the defect's site.", "By these energies the crystal can't form from N₂ at 1000 K and 1 bar (−1.03 eV for N), so, of the growths that its competing phases allow, the one that needs the least of that gas is taken, whether or not it is the best. These energies put the crystal 45 meV per atom above its competing phases of other formulas, so it is taken as level with them, which narrows the chemical potentials' range or fixes them.", "At a charge of +1 the defect can capture a hole from the valence-band top, which frees 2.67 eV. The atoms then move, by 1.9 amu^½ Å in mass-weighted distance, and give 1.01 eV to phonons, so the emission peaks at 1.66 eV. Of that relaxation, 0.24 eV is the correction for the cell's size, mostly for the ions' polarisation beyond it. The motion and its forces are only those within the cell. By the forces that set off that motion, the phonons' mean energy is 70 meV, and so the Huang–Rhys factor is 14. That makes the band 0.63 eV wide at half its height in the cold, and 0.67 eV at 300 K. The two states' parabolas cross 0.69 eV up, which is the classical barrier to capture without light. Any error in HSE06's gap passes into these energies. Stiff modes rule the phonons' mean energy, so the Huang–Rhys factor is a lower bound. In our tests of an earlier version of this method in GaN, emission peaks were 0.15 to 0.9 eV too low, or 4 to 26% of its gap.", "With the Fermi level at the valence-band top, the formation energy is 23.68 eV at a charge of −4. By these runs that charge is never stable, and in a larger cell the defect may not keep it.", "With the Fermi level less than 0.78 eV above the valence-band top its energy is below zero, so it would form until it had pushed the Fermi level back.", "At a charge of −2 and −3, where it isn't stable, the last carriers may be the band's own, which only so small a cell holds near the defect. The level (0/−1) lies inside r²SCAN's own conduction band, and would leave the gap if it moved with that edge to HSE06's. The level (0/−1) lies so near the conduction-band bottom that the charge −1 may not be stable. HSE06 often makes so wide a gap too narrow, by a few tenths of an eV or, in the widest, by over 2 eV, so levels may lie further from one edge or both than is given, and one just inside the true gap may be missed. The edges' error also passes into the formation energies of charged states, and of those with a shallow or localised carrier.", "The chemical potentials rest on energies at 0 K in r²SCAN, by our DFT code, of the elements, the host and any competing phases, each relaxed within its symmetry and searched for lower magnetic states in small cells. Those phases were picked from lists of known and predicted crystals by earlier calculations and learned potentials' estimates, so one may have been missed. Unmeasured cells that seem to be only the host with a little of the guest weren't counted."], "on HSE06": ["Our DFT code then relaxed the perfect cell and seven of the defect's structures in HSE06, on the same lattice. The perfect cell's atoms moved by up to 0.01 Å, which gained 0.01 eV, and the defect's structures were given the same moves beforehand. The valence-band top and the gap of 4.54 eV are HSE06's by our DFT code for the crystal's own cell, whose atoms were relaxed likewise, but on a k-mesh and with its symmetry kept. That widened the gap by 0.01 eV.", "At each structure's end our DFT code searched for a lower electronic state, with the net spin free. The atoms were held in that search, so it can miss a state that is lower only once they have moved. For the states that count it found none more than 0.03 eV lower.", "With r²SCAN, VASP also relaxed the states that are stable or nearly so in a larger supercell, of 128 atoms whose images lie 12.0 Å apart, and corrected them likewise. That changed their energies by −0.01 eV at +2, −0.03 eV at +1, +0.10 eV at 0, +0.08 eV at −1 and +0.23 eV at −2. HSE06 wasn't run in that cell, and its energies at those charges are given the same changes. A still larger cell might move a level by up to as much again, either way. Any other charge takes the change of the nearest one that was repeated.", "As the Fermi level rises through the gap, the defect's charge goes from +2 to +1, then 0, then −1. (+2/+1) lies 2.76 eV above the valence-band top and 1.78 eV below the conduction-band bottom. (+1/0) lies 2.83 eV above the valence-band top and 1.71 eV below the conduction-band bottom. (0/−1) lies 4.43 eV above the valence-band top and 0.11 eV below the conduction-band bottom.", "Counting from the valence-band top, the study from r²SCAN's energies, in HSE06's gap of 4.53 eV on r²SCAN's structure, has (+2/+1) at 2.67 eV; (+1/0) at 2.96 eV; (0/−1) at 4.45 eV.", "At a charge of +2, it has 4 N at 1.97 to 2.00 Å, where Al had 4 N at 1.89 to 1.92 Å. At a charge of +1, with one unpaired electron and 75% of the atoms' spin on one Sb and three N, it has 4 N at 2.03 to 2.13 Å, where Al had 4 N at 1.89 to 1.92 Å. At a charge of 0, it has 3 N at 2.08 Å, where Al had 4 N at 1.89 to 1.92 Å (of which 1 N is now 2.69 Å away), and one N atom has moved 0.8 Å away from the defect's site. At a charge of −1, with one unpaired electron and 58% of the atoms' spin on one Sb and one N, it has 3 N at 2.13 to 2.48 Å, where Al had 4 N at 1.89 to 1.92 Å (of which 1 N is now 2.60 Å away), and lies 0.3 Å off the site, and one N atom has moved 0.8 Å away from the defect's site.", "The defect's own relaxation in HSE06 gained 0.01 eV at +2, 0.02 eV at +1, 0.03 eV at 0, 0.02 eV at −1, 0.01 eV at −2, 0.02 eV at −3 and 0.01 eV at −4.", "At a charge of +1 the defect can capture a hole from the valence-band top, which frees 2.76 eV. The atoms then move, by 2.0 amu^½ Å in mass-weighted distance, and give 1.08 eV to phonons, so the emission peaks at 1.67 eV. Of that relaxation, 0.24 eV is the correction for the cell's size, mostly for the ions' polarisation beyond it. The motion and its forces are only those within the cell. By the forces that set off that motion, the phonons' mean energy is 71 meV, and so the Huang–Rhys factor is 15. That makes the band 0.65 eV wide at half its height in the cold, and 0.70 eV at 300 K. The two states' parabolas cross 0.65 eV up, which is the classical barrier to capture without light. Any error in HSE06's gap passes into these energies. Stiff modes rule the phonons' mean energy, so the Huang–Rhys factor is a lower bound. This hybrid's light, as it's calculated here, wasn't checked against measurement.", "The charge +1 is stable by only 0.04 eV, which is within this method's error, so it may not be stable at all. The level (0/−1) lies so near the conduction-band bottom that the charge −1 may not be stable. HSE06 often makes so wide a gap too narrow, by a few tenths of an eV or, in the widest, by over 2 eV, so levels may lie further from one edge or both than is given, and one just inside the true gap may be missed."], "on DD-RSH-CAM": ["Our DFT code then relaxed the perfect cell and seven of the defect's structures in DD-RSH-CAM, on the same lattice. The perfect cell's atoms moved by up to 0.01 Å, which gained 0.01 eV, and the defect's structures were given the same moves beforehand. The valence-band top and the gap of 5.22 eV are DD-RSH-CAM's by our DFT code for the crystal's own cell, whose atoms were relaxed likewise, but on a k-mesh and with its symmetry kept. That widened the gap by 0.01 eV. DD-RSH-CAM's share of exact exchange falls from 100% at short range to 22% at long range, which is the inverse of the crystal's electronic permittivity, and is half way between at 0.3 Å.", "At each structure's end our DFT code searched for a lower electronic state, with the net spin free. The atoms were held in that search, so it can miss a state that is lower only once they have moved. For the states that count it found none more than 0.03 eV lower.", "With r²SCAN, VASP also relaxed the states that are stable or nearly so in a larger supercell, of 128 atoms whose images lie 12.0 Å apart, and corrected them likewise. That changed their energies by −0.01 eV at +2, −0.03 eV at +1, +0.10 eV at 0, +0.08 eV at −1 and +0.23 eV at −2. DD-RSH-CAM wasn't run in that cell, and its energies at those charges are given the same changes. A still larger cell might move a level by up to as much again, either way. Any other charge takes the change of the nearest one that was repeated.", "As the Fermi level rises through the gap, the defect's charge goes from +2 to +1, then 0, then −1, then −2. (+2/+1) lies 3.33 eV above the valence-band top and 1.88 eV below the conduction-band bottom. (+1/0) lies 3.42 eV above the valence-band top and 1.80 eV below the conduction-band bottom. (0/−1) lies 4.96 eV above the valence-band top and 0.26 eV below the conduction-band bottom. (−1/−2) lies 5.11 eV above the valence-band top and 0.10 eV below the conduction-band bottom.", "Counting from the valence-band top, the study from r²SCAN's energies, in HSE06's gap of 4.5 eV, has (+2/+1) at 2.67 eV; (+1/0) at 2.96 eV; (0/−1) at 4.45 eV. That puts (+2/+1) 1.86 eV, (+1/0) 1.57 eV and (0/−1) 0.08 eV below HSE06's conduction-band bottom.", "At a charge of +2, it has 4 N at 1.97 to 1.99 Å, where Al had 4 N at 1.89 to 1.92 Å. At a charge of +1, with one unpaired electron and 77% of the atoms' spin on one Sb and three N, it has 4 N at 2.03 to 2.13 Å, where Al had 4 N at 1.89 to 1.92 Å. At a charge of 0, it has 3 N at 2.07 Å, where Al had 4 N at 1.89 to 1.92 Å (of which 1 N is now 2.72 Å away), and one N atom has moved 0.8 Å away from the defect's site. At a charge of −1, with one unpaired electron and 60% of the atoms' spin on one Sb and one N, it has 3 N at 2.12 to 2.49 Å, where Al had 4 N at 1.89 to 1.92 Å (of which 1 N is now 2.63 Å away), and lies 0.3 Å off the site, and one N atom has moved 0.8 Å away from the defect's site. At a charge of −2, it has 3 N at 2.25 to 2.32 Å, where Al had 4 N at 1.89 to 1.92 Å (of which 1 N is now 3.01 Å away), and lies 0.4 Å off the site, and one N atom has moved 0.7 Å away from the defect's site.", "At a charge of −4 it can rearrange, but the best such structure that was found misses being stable by 0.79 eV where it comes nearest: it has 2 N at 2.30 to 2.44 Å and 2 Al at 2.62 to 2.70 Å, where Al had 4 N at 1.89 to 1.92 Å (of which 2 N are now 2.86 to 2.94 Å away), and lies 0.7 Å off the site, and one N atom has moved 1.0 Å away from the defect's site.", "The defect's own relaxation in DD-RSH-CAM gained 0.01 eV at +2, 0.03 eV at +1, 0.04 eV at 0, 0.03 eV at −1, 0.01 eV at −2, 0.03 eV at −3 and 0.02 eV at −4.", "At a charge of +1 the defect can capture a hole from the valence-band top, which frees 3.33 eV. The atoms then move, by 2.1 amu^½ Å in mass-weighted distance, and give 1.13 eV to phonons, so the emission peaks at 2.21 eV. Of that relaxation, 0.25 eV is the correction for the cell's size, mostly for the ions' polarisation beyond it. The motion and its forces are only those within the cell. By the forces that set off that motion, the phonons' mean energy is 72 meV, and so the Huang–Rhys factor is 16. That makes the band 0.67 eV wide at half its height in the cold, and 0.71 eV at 300 K. The two states' parabolas cross 1.1 eV up, which is the classical barrier to capture without light. Any error in DD-RSH-CAM's gap passes into these energies. Stiff modes rule the phonons' mean energy, so the Huang–Rhys factor is a lower bound. This hybrid's light, as it's calculated here, wasn't checked against measurement.", "That near the conduction-band bottom, and at so high a charge, (−1/−2) may not lie in the gap at all, given the error of the correction for the cell's size.", "The charges +1 and −1 are stable by 0.08 eV at most, which is within this method's error, so they may not all be stable."]}, "run_times": ["HSE06 single point, with a search for lower states, in our DFT code, 2 runs (64 atoms): 79 to 89 s each on 8 vCPUs (AMD EPYC, Intel Xeon).", "HSE06 relaxation, with a search for lower states, in our DFT code, 8 runs (64 atoms): 68 to 714 s each on 8 vCPUs (AMD EPYC, Intel Xeon).", "HSE06 band edges of the host in our DFT code (16 atoms): 20 s on 16 vCPUs (AMD EPYC).", "HSE06 relaxation of the host's own cell in our DFT code (16 atoms): 82 s on 8 vCPUs (Intel Xeon).", "HSE06 band edges of the host in our DFT code (16 atoms): 69 s on 8 vCPUs (Intel Xeon).", "DD-RSH-CAM single point, with a search for lower states, in our DFT code, 2 runs (64 atoms): 201 to 224 s each on 8 vCPUs (AMD EPYC, Intel Xeon).", "DD-RSH-CAM relaxation, with a search for lower states, in our DFT code, 8 runs (64 atoms): 85 to 1,809 s each on 8 vCPUs (AMD EPYC, Intel Xeon).", "DD-RSH-CAM band edges of the host in our DFT code (16 atoms): 29 s on 16 vCPUs (AMD EPYC).", "DD-RSH-CAM relaxation of the host's own cell in our DFT code (16 atoms): 123 s on 8 vCPUs (Intel Xeon).", "DD-RSH-CAM band edges of the host in our DFT code (16 atoms): 55 s on 8 vCPUs (Intel Xeon).", "HSE06 single point of a reference in our DFT code, 2 runs (1 to 2 atoms): 12 to 39 s each on 8 vCPUs (AMD EPYC).", "r²SCAN single point, with a search for lower states, in our DFT code, 5 runs (64 atoms): 17 to 216 s each on 8 vCPUs (AMD EPYC, Intel Xeon).", "r²SCAN single point of a reference in our DFT code, 2 runs (1 to 2 atoms): 3 to 6 s each on 8 vCPUs (AMD EPYC).", "G₀W₀ of the host in our DFT code (16 atoms): 14 s on 16 vCPUs (AMD EPYC).", "G₀W₀ of a doped supercell in our DFT code, 2 runs (64 atoms): 30 to 92 s each on 16 vCPUs (Intel Xeon)."]}